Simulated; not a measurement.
{"material": "amorphous AlPO₄ on SiGe₃", "family": "amorphous insulators on silicon, germanium and other cubic channels", "design": {"channel": "SiGe3", "host": "Al", "guest": "P", "share": 0.5, "nitrogen": 0}, "what": "band alignment of amorphous AlPO₄ and SiGe₃(001), as the mean of 10 stacks", "method": "A stack is periodic, with two abrupt interfaces on SiGe₃(001), and has no native oxide, interlayer, hydrogen or fixed charge. The insulator has just enough extra anions to take the electrons of the faces' cut bonds. The channel is an unstrained, ordered cell of eight atoms, and not a random alloy. The insulator was melted and quenched between the faces by the learned potential PET-MAD, with every mass set to 25 u, under restraints that keep the channel whole, its back bonds free of anions, the anions apart and the film unpolarised. Then r²SCAN relaxed it for up to about eight steps at one k-point, with the channel's inner planes held, and lined up the two sides by the potentials at their atoms. The insulator's edges are medians over 6 cells of the glass alone, which PET-MAD quenched and r²SCAN relaxed. They are from PBE0 with 1/ε∞ of exact exchange, in one snapshot of PET-MAD's zero-point and 300 K vibrations. The channel's edges are HSE06's at r²SCAN's lattice, with the valence edge raised as spin–orbit coupling raises r²SCAN's. The code is our DFT code, but for the channel's lattice and spin–orbit shift and the glass's ε∞, which are VASP's. The optical permittivity is from r²SCAN in VASP.", "check_against_measurements": {"summary": "This method failed its check, against internal photoemission from one group on 12 channels and photoemission from seven groups on silicon. Between channels, a change in the insulator's conduction edge over the channel's valence edge was 0.68 eV off (root mean square), where 0.5 was allowed and predicting no change gives 0.70. A change of insulator was 0.69 eV off for electrons, against 0.64, and 0.87 for holes, against 0.92. Without silica, both were about twice as far off as predicting no change. Against internal photoemission, the conduction edges of insulators other than silica lay 0.5 eV too low on silicon, on average, and 0.5 eV too high on germanium. Barriers for holes were 0.7 eV too high on average, and Al₂O₃'s and HfO₂'s on silicon 0.9 to 2.3 eV too high. Nine of the alloy channels weren't compared, SiGe among them. The channel's gap, which the barrier for electrons subtracts, is unchecked, as are the density, the permittivity and the bonds.", "properties": {}}, "caveats": ["The potential feels no long-range field, and it sets where the ions near the interface end up, and so the interface's dipole. Melting eight pairs again in r²SCAN moved their mean barriers by up to 0.7 eV, and the standard errors leave that out.", "A stack has a gap if r²SCAN gives it over 0.3 eV at its one k-point. The others are averaged in, and the mean is unsound if they are the majority.", "By our own rule, a cell is partly crystallised if its cations' strongest Bragg peak is over half a perfect crystal's. Glassy ones have 0.15 to 0.4 of it, and some lie between.", "The hybrid's gaps of these glasses can miss those of real films by about 2 eV either way. Silica's is 9.9 eV against a measured 8.9 (Afanas'ev and Stesmans, 2000)."], "percent_of_stacks_with_a_gap": 50.0, "channel_gap_ev": 0.817, "values": {"electron_barrier_ev": 3.928, "hole_barrier_ev": 4.32, "insulator_gap_ev": 9.065, "density_g_cm3": 2.137, "optical_permittivity": 2.068}, "standard_errors_of_sampling": {"electron_barrier_ev": 0.271, "hole_barrier_ev": 0.298, "insulator_gap_ev": 0.162, "density_g_cm3": 0.036, "optical_permittivity": 0.029}, "standard_deviation_between_stacks_ev": 0.848, "with_the_glass_edges_from": {"r2scan": {"electron_barrier_ev": 2.743, "hole_barrier_ev": 1.681}, "hse06": {"electron_barrier_ev": 2.977, "hole_barrier_ev": 2.549}, "dielectric_dependent_pbe0_at_rest": {"electron_barrier_ev": 4.101, "hole_barrier_ev": 4.557}}, "partly_crystallised_but_counted_with_the_rest": {"stacks": "0 of 10", "cells_of_the_glass": "0 of 6"}, "definitions": "The barrier for holes is the channel's valence edge less the insulator's, and that for electrons is the insulator's conduction edge less the channel's. By our own rule, the glass's valence edge passes over one filled level for every 20 anions, which in oxides usually puts it 0.2 to 0.7 eV under the highest, and with nitrogen can put it further. Its conduction edge passes over up to as many empty levels that are spread over fewer than ten atoms.", "run_times": ["r²SCAN and HSE06 on the channel's crystal in our DFT code (8 atoms): 227 s on 16 vCPUs (AMD EPYC).", "melt, quench and vibrations of the glass with PET-MAD, 6 runs (114 atoms): 1,860 to 2,666 s each on 4 vCPUs (AMD EPYC, Intel Xeon).", "r²SCAN relaxation of the glass in our DFT code, 6 runs (114 atoms): 264 to 468 s each on 16 vCPUs (AMD EPYC, Intel Xeon).", "levels of the glass in our DFT code, once with HSE06 and twice with dielectric-dependent PBE0, 6 runs (114 atoms): 201 to 422 s each on 16 vCPUs (AMD EPYC).", "melt and quench of the insulator on the channel with PET-MAD, 10 runs (242 atoms): 917 to 1,650 s each on 16 vCPUs (AMD EPYC).", "r²SCAN relaxation of the stack in our DFT code, 10 runs (242 atoms): 209 to 518 s each on 16 vCPUs (AMD EPYC, Intel Xeon)."]}